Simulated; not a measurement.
{"series": "Responses to fields and strains: HfO2 with 2n Gd on cation sites and n anion vacancies, in a cell of 32 formula units, as a (111) film at 0% strain", "what_changes": "the number n", "about": "These values are gathered from the members' own records, and the series may have further members that aren't given here. A pair of members is compared in the methods that have both. The methods disagree on it if two put it in opposite orders, each by more than any stated margin, and it's otherwise too close to tell if one is within that margin. Signs are counted likewise. A percentage is null where the mean size is within the margin. Agreement between methods doesn't show that they're right.", "quantities": [{"quantity": "the polar phase's static permittivity normal to the film", "methods_and_checks": ["DFT, for one domain at 0 K, from structures that the learned potential PET-MAD proposed. Each functional has its own relaxations. Against measurements, the static permittivity of stress-free cells in r²SCAN+rVV10 had errors of −31 to +145% (8 values) in HfO2 and its alloys and −11 to +27% (6 values) in ZrO2 and its alloys."], "members": [{"member": "n = 0 (Hf32O64)", "r²SCAN+rVV10": 21.0, "r²SCAN": 21.7, "PBEsol": 22.3, "LDA": 21.2}, {"member": "n = 1 (Hf30Gd2O63)", "r²SCAN+rVV10": 21.1, "r²SCAN": 21.8, "PBEsol": 22.4, "LDA": 21.3}, {"member": "n = 2 (Hf28Gd4O62)", "r²SCAN+rVV10": 21.6, "r²SCAN": 22.1, "PBEsol": 23.1, "LDA": 22.4}], "agreement": {"margin": 0.2, "all methods": {"on_each_member's_sign": {"agree": 3, "disagree": 0}, "on_each_pair's_order": {"agree": 2, "disagree": 0, "too_close_to_tell": 1}}, "r²SCAN against r²SCAN+rVV10": {"on_each_member's_sign": {"agree": 3, "disagree": 0}, "on_each_pair's_order": {"agree": 2, "disagree": 0, "too_close_to_tell": 1}, "mean_difference": 0.633, "mean_absolute_difference_as_percent_of_the_mean_size": 3.0, "mean_absolute_difference_in_changes_between_members_as_percent_of_their_mean_size": 33.3}, "PBEsol against r²SCAN+rVV10": {"on_each_member's_sign": {"agree": 3, "disagree": 0}, "on_each_pair's_order": {"agree": 2, "disagree": 0, "too_close_to_tell": 1}, "mean_difference": 1.37, "mean_absolute_difference_as_percent_of_the_mean_size": 6.4, "mean_absolute_difference_in_changes_between_members_as_percent_of_their_mean_size": 33.3}, "LDA against r²SCAN+rVV10": {"on_each_member's_sign": {"agree": 3, "disagree": 0}, "on_each_pair's_order": {"agree": 2, "disagree": 0, "too_close_to_tell": 1}, "mean_difference": 0.4, "mean_absolute_difference_as_percent_of_the_mean_size": 1.9, "mean_absolute_difference_in_changes_between_members_as_percent_of_their_mean_size": 100.0}}}, {"quantity": "the polar phase's e33, in C/m²", "methods_and_checks": ["DFT, for one domain at 0 K, from structures that the learned potential PET-MAD proposed. Each functional has its own relaxations. Signs are for an axis along the polarisation, as counted from the fluorite structure. This quantity wasn't checked against measurements in HfO2 or ZrO2."], "members": [{"member": "n = 0 (Hf32O64)", "r²SCAN+rVV10": -1.4, "r²SCAN": -1.28, "PBEsol": -1.34, "LDA": -1.47}, {"member": "n = 1 (Hf30Gd2O63)", "r²SCAN+rVV10": -1.37, "r²SCAN": -1.23, "PBEsol": -1.27, "LDA": -1.41}, {"member": "n = 2 (Hf28Gd4O62)", "r²SCAN": -0.72, "PBEsol": -0.64, "LDA": -0.81}]}, {"quantity": "the polar phase's d33 with its plane clamped, in pm/V", "methods_and_checks": ["DFT, for one domain at 0 K, from structures that the learned potential PET-MAD proposed. Each functional has its own relaxations. Signs are for an axis along the polarisation, as counted from the fluorite structure. This quantity wasn't checked against measurements in HfO2 or ZrO2."], "members": [{"member": "n = 0 (Hf32O64)", "r²SCAN+rVV10": -1.78, "r²SCAN": -1.98, "PBEsol": -1.74, "LDA": -1.45}, {"member": "n = 1 (Hf30Gd2O63)", "r²SCAN+rVV10": -2.08, "r²SCAN": -2.25, "PBEsol": -1.92, "LDA": -1.6}, {"member": "n = 2 (Hf28Gd4O62)", "r²SCAN": -1.0, "PBEsol": -0.58, "LDA": 0.26}]}, {"quantity": "the tetragonal phase's static permittivity normal to the film, with its fourfold axis at about 55° to the film's normal", "methods_and_checks": ["DFT, for one domain at 0 K, from structures that the learned potential PET-MAD proposed. Each functional has its own relaxations. Against measurements, the static permittivity of stress-free cells in r²SCAN+rVV10 had errors of −31 to +145% (8 values) in HfO2 and its alloys and −11 to +27% (6 values) in ZrO2 and its alloys."], "members": [{"member": "n = 0 (Hf32O64)", "r²SCAN+rVV10": 99.1, "r²SCAN": 168.5, "PBEsol": 103.1, "LDA": 62.5}, {"member": "n = 1 (Hf30Gd2O63)", "note": "In every method the tetragonal cell has distorted with the cell's own period, and only 19 to 53% of the Hf and Zr that could have eight bonds keep them. That can halve its permittivity.", "r²SCAN+rVV10": 29.5, "r²SCAN": 28.7, "PBEsol": 31.2, "LDA": 29.2}, {"member": "n = 2 (Hf28Gd4O62)", "note": "In every method the tetragonal cell has distorted with the cell's own period, and only 52 to 57% of the Hf and Zr that could have eight bonds keep them. That can halve its permittivity.", "r²SCAN+rVV10": 30.3, "r²SCAN": 31.8, "PBEsol": 27.8, "LDA": 27.2}], "agreement": {"margin": 0.6, "all methods": {"on_each_member's_sign": {"agree": 3, "disagree": 0}, "on_each_pair's_order": {"agree": 2, "disagree": 1}}, "r²SCAN against r²SCAN+rVV10": {"on_each_member's_sign": {"agree": 3, "disagree": 0}, "on_each_pair's_order": {"agree": 3, "disagree": 0}, "mean_difference": 23.4, "mean_absolute_difference_as_percent_of_the_mean_size": 45.1, "mean_absolute_difference_in_changes_between_members_as_percent_of_their_mean_size": 100.9}, "PBEsol against r²SCAN+rVV10": {"on_each_member's_sign": {"agree": 3, "disagree": 0}, "on_each_pair's_order": {"agree": 2, "disagree": 1}, "mean_difference": 1.07, "mean_absolute_difference_as_percent_of_the_mean_size": 5.2, "mean_absolute_difference_in_changes_between_members_as_percent_of_their_mean_size": 9.3}, "LDA against r²SCAN+rVV10": {"on_each_member's_sign": {"agree": 3, "disagree": 0}, "on_each_pair's_order": {"agree": 2, "disagree": 1}, "mean_difference": -13.3, "mean_absolute_difference_as_percent_of_the_mean_size": 25.2, "mean_absolute_difference_in_changes_between_members_as_percent_of_their_mean_size": 52.2}}}, {"quantity": "the monoclinic phase's static permittivity normal to the film, with its long axis (when stress-free) at about 55° to the film's normal, its twofold axis at about 55° to the film's normal and the normal within its acute angle", "methods_and_checks": ["DFT, for one domain at 0 K, from structures that the learned potential PET-MAD proposed. Each functional has its own relaxations. Against measurements, the static permittivity of stress-free cells in r²SCAN+rVV10 had errors of −31 to +145% (8 values) in HfO2 and its alloys and −11 to +27% (6 values) in ZrO2 and its alloys."], "members": [{"member": "n = 0 (Hf32O64)", "note": "In r²SCAN+rVV10, r²SCAN and LDA the monoclinic cell lies 25 to 27% of the way from the pure phase to the tetragonal phase, so its permittivity can be far from an undistorted one's.", "r²SCAN+rVV10": 20.1, "r²SCAN": 20.7, "PBEsol": 20.8, "LDA": 19.6}, {"member": "n = 1 (Hf30Gd2O63)", "note": "In every method the monoclinic cell lies 31 to 39% of the way from the pure phase to the tetragonal phase, so its permittivity can be far from an undistorted one's.", "r²SCAN+rVV10": 22.6, "r²SCAN": 22.6, "PBEsol": 22.7, "LDA": 23.5}], "agreement": {"margin": 0.2, "all methods": {"on_each_member's_sign": {"agree": 2, "disagree": 0}, "on_each_pair's_order": {"agree": 1, "disagree": 0}}, "r²SCAN against r²SCAN+rVV10": {"on_each_member's_sign": {"agree": 2, "disagree": 0}, "on_each_pair's_order": {"agree": 1, "disagree": 0}, "mean_difference": 0.3, "mean_absolute_difference_as_percent_of_the_mean_size": 1.4, "mean_absolute_difference_in_changes_between_members_as_percent_of_their_mean_size": 24.0}, "PBEsol against r²SCAN+rVV10": {"on_each_member's_sign": {"agree": 2, "disagree": 0}, "on_each_pair's_order": {"agree": 1, "disagree": 0}, "mean_difference": 0.4, "mean_absolute_difference_as_percent_of_the_mean_size": 1.9, "mean_absolute_difference_in_changes_between_members_as_percent_of_their_mean_size": 24.0}, "LDA against r²SCAN+rVV10": {"on_each_member's_sign": {"agree": 2, "disagree": 0}, "on_each_pair's_order": {"agree": 1, "disagree": 0}, "mean_difference": 0.2, "mean_absolute_difference_as_percent_of_the_mean_size": 3.3, "mean_absolute_difference_in_changes_between_members_as_percent_of_their_mean_size": 56.0}}}]}